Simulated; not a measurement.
{"formula": "FeCl2", "space_group": "R-3m", "property": "a calculation that gave no result", "of": "the electronic and static permittivities, Born charges and optical vibrations at Γ", "method": {"name": "the dielectric response, starting from the crystal as relaxed in r²SCAN+rVV10", "program": "our DFT code", "in_general": "Perturbation theory gives the electronic permittivity and, except in most magnets, the Born charges. Where it can't take the ground state's functional, another stands in. Harmonic vibrations give the ions' part. Against measurements, r²SCAN's electronic permittivity was typically 5% off (HSE06's 2%), at worst 31% high or 66% low, and the top frequency 3%. Across 120 crystals, r²SCAN's static permittivity was typically 4% off below 20, and 21% above. Our DFT code gives the electrons' response and force constants. A repeat uses VASP. Our own scripts take slopes where runs give only forces or Berry phases, impose symmetry and sum rules, find the modes, and apply Gonze and Lee's formulas."}, "notes": ["Its times may leave out other runs that it had begun."], "structure": {"cell": {"a": 3.546, "c": 17.45}, "sites": [["Fe", "3a", 0, 0, 0], ["Cl", "6c", 0, 0, 0.2545]], "relaxed_in": "r²SCAN+rVV10", "starting_structure": "a calculated one from the Materials Project"}, "notes_on_the_results": {"notes": ["The electrons, or their response, did not reach self-consistency."]}, "run_times": {"this_calculation": ["Our DFT code, r²SCAN+rVV10 finite-difference Γ-point phonons with their ground state, with its SCF unconverged, 2 runs (12 atoms, 144 k-points, spin-polarised): 6.0 to 20 min each on 16 vCPUs (AMD EPYC)."]}}